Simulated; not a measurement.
{"formula": "AgGaGeS4", "space_group": "I-4", "property": "electric field gradients and quadrupole couplings", "method": {"name": "r²SCAN", "program": "dft", "known_error": "In our tests on 74 crystals, 83 quadrupole couplings of various elements lay typically 10% from the measured ones, and within 25% four times in five, though small ones can be far off."}, "notes": ["The gradients are for atoms at rest. Vzz is the tensor's principal value of largest size. A coupling is the size of eQVzz/h, for the isotope's tabulated quadrupole moment Q (Stone, IAEA, INDC(NDS)-0833, 2021).", "The remaining notes are on the crystal's structure and ground state.", "r²SCAN puts Cu's and Ag's filled d levels too high, so such a compound's gap is typically 0.6 to 1.1 eV too narrow, and can close."], "caution": "Some of these results are doubtful; see the notes after them.", "structure": {"cell": {"a": 5.737, "c": 9.675}, "sites": [["Ag", "2a", 0, 0, 0], ["Ga", "2b", 0, 0, 0.5], ["Ge", "2c", 0, 0.5, 0.25], ["S", "8g", 0.2187, 0.2435, 0.3646]], "relaxed_in": "r²SCAN", "starting_structure": "a calculated one from the Alexandria database"}, "values": {"sites": {"Ag": {"Vzz_1e21_V_per_m2": 4.78, "asymmetry": 0.0}, "Ga": {"Vzz_1e21_V_per_m2": -0.057, "asymmetry": 0.0, "Vzz_axis": "along c", "isotope": "69Ga", "quadrupole_coupling_size_MHz": 0.237, "highest_NQR_line_MHz": 0.118}, "Ge": {"Vzz_1e21_V_per_m2": 1.66, "asymmetry": 0.0, "isotope": "73Ge", "quadrupole_coupling_size_MHz": 7.85, "highest_NQR_line_MHz": 1.31}, "S": {"Vzz_1e21_V_per_m2": 12.7, "asymmetry": 0.99, "isotope": "33S", "quadrupole_coupling_size_MHz": 21.3, "highest_NQR_line_MHz": 12.3}}}, "ground_state": {"method": "r²SCAN", "program": "dft", "energy_above_hull_meV_per_atom": 0, "magnetic_order": "none"}, "notes_on_the_results": {"notes": ["By Löwdin's projections, Ga's p orbital along the axis of Vzz holds 0.56 electrons, and the two across it 0.56 each on average. These counts move charge from anions to cations, so they compare only between sites with like neighbours, and to about 0.03 electron. In our tests an imbalance of under 0.2 electron followed the gradient poorly.", "Where the asymmetry is near 1, Vzz's sign and axis say little.", "The remaining notes are on the crystal's structure and ground state.", "Learned potentials relaxed some other structures of this formula and put them higher, and DFT didn't calculate them, so one may still be lower."]}, "run_times": {"this_property": ["r²SCAN single point with electric field gradients (7 atoms, 245 k-points): 10 s on 4 vCPUs (AMD EPYC).", "r²SCAN single point (7 atoms, 245 k-points): 13 s on 4 vCPUs (AMD EPYC).", "Together these used 92 vCPU-seconds."]}}